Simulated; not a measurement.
{"formula": "CuGaTe2", "space_group": "I-42d", "property": "relaxed structure and ground state", "method": {"name": "LAK", "program": "VASP 6.6.1", "in_general": "The crystal is relaxed with density functional theory in VASP, a plane-wave PAW code, using LAK, a meta-GGA functional, with spin. DFT starts from a learned potential's guess (PET-MAD or PET-OMat) where that lies near the starting structure, and from the starting structure too where the guess goes far. A few collinear magnetic orders are tried wherever a moment survives, and the relaxation keeps the starting symmetry unless such an order lowers it. All this is at 0 K, for perfectly ordered crystals, without zero-point energy, spin–orbit coupling, a Hubbard U or long-range dispersion forces. VASP gives the energies, forces and stresses, and our own optimiser moves the atoms and the cell, with the stress corrected for the finite cutoff.", "caveats": ["Spin–orbit coupling, which is left out, may narrow this gap. In our tests on 257 tellurides, pooled over methods from PBE and r²SCAN to hybrids and G₀W₀, it took 0.2 eV off the gap in the median, and up to 0.6."]}, "structure": {"cell": {"a": 6.157, "c": 12.26}, "sites": [["Cu", "4a", 0, 0, 0], ["Ga", "4b", 0, 0, 0.5], ["Te", "8d", 0.2404, 0.25, 0.125]], "relaxed_in": "LAK", "starting_structure": "a calculated one from the Materials Project", "before_relaxation": {"space_group": "I-42d", "cell": {"a": 6.025, "c": 12.025}, "sites": [["Cu", "4a", 0, 0, 0], ["Ga", "4b", 0, 0, 0.5], ["Te", "8d", 0.2386, 0.25, 0.125]]}}, "values": {"volume_Å3_per_atom": 29.05, "density_g_per_cm3": 5.55, "formation_energy_eV_per_atom": -0.383, "band_gap_eV": 0.63, "least_direct_gap_eV": 0.63, "magnetic_order": "none"}, "measured": ["Measured at an unlisted temperature: a = 5.994 Å and c = 11.910 Å (Hahn et al., Zeitschrift für anorganische und allgemeine Chemie 271, 153, 1953; COD 1542204). The relaxed volume is 8.6% larger. Only the cell is compared, since that entry's coordinates are uncertain."], "notes_on_the_results": {"notes": ["Relaxed CuGaTe₂: space group I-42d, 8 atoms in the primitive cell, 29.05 Å³ per atom, 5.55 g/cm³", "Neighbours: Cu has 4 Te at 2.63 Å [CuTe₄ tetrahedron]. Ga has 4 Te at 2.70 Å [GaTe₄ tetrahedron]. Te has 2 Cu at 2.63 Å and 2 Ga at 2.70 Å.", "Formation energy: −0.383 eV per atom, from fcc Cu (space group Fm-3m), α-Ga (space group Cmce) and trigonal Te (space group P3_121).", "Magnetism: no moments survive from a start with parallel spins.", "Band gap (LAK): 0.63 eV, direct, at Γ. Spin–orbit coupling, which is left out, may narrow this gap. In our tests on 257 tellurides, pooled over methods from PBE and r²SCAN to hybrids and G₀W₀, it took 0.2 eV off the gap in the median, and up to 0.6."]}, "run_times": {"this_calculation": ["VASP, LAK single point, 3 runs (8 atoms): from 3.0 min (3×3×3 k-mesh, spin-polarised, light settings) to 6.0 min (128 k-points) on 4 vCPUs (AMD EPYC), summing to 13 min.", "The learned potential PET-OMat, finite-difference Hessian to precondition DFT's relaxation (8 atoms): 15 s on 4 vCPUs (Intel Xeon).", "VASP, LAK relaxation (8 atoms, 75 k-points, 4 steps): 5.4 min on 16 vCPUs (Intel Xeon).", "VASP, LAK single point with band energies (8 atoms, 5×5×5 k-mesh, bands at 64 k-points): 5.0 min on 16 vCPUs (AMD EPYC).", "Together these used 3.6 vCPU-hours."]}}